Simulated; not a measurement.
{"series": "Ni(cyclo[CCHCHCHCH])(NO)*, on the clean faces of conductors", "what_changes": "the face", "about": "These values are gathered from the members' own records, and the series may have further members that aren't given here. A pair of members is compared in the methods that have both. The methods disagree on it if two put it in opposite orders, each by more than any stated margin, and it's otherwise too close to tell if one is within that margin. Signs are counted likewise. A percentage is null where the mean size is within the margin. Agreement between methods doesn't show that they're right.", "quantities": [{"quantity": "the energy of Ni(solid) + 5 CH4(g) + NH3(g) + H2O(g) → Ni(cyclo[CCHCHCHCH])(NO)* + 10.5 H2(g), in eV", "methods_and_checks": ["Plane-wave PAW DFT. rev-vdW-DF2 made the structures and vibrations, from starts that learned potentials proposed, and r²SCAN+rVV10, optB88-vdW and RPBE are single points on those structures. optB88-vdW is close kin to rev-vdW-DF2, so their agreement shows little, and RPBE has no dispersion, so it binds large fragments too weakly. A star marks what is adsorbed. Each fragment is alone in its cell on a clean face, where a film that grows is crowded and rough. Energies are electronic, with no zero-point energy unless they say so. Against 9 binding energies of H, O and small molecules on Ru, Rh and Ir, derived from measurements, the mean absolute error was 0.33 eV (29% of the mean size) in rev-vdW-DF2, 0.49 (43%) in r²SCAN+rVV10, 0.33 (29%) in optB88-vdW and 0.29 (25%) in RPBE. In rev-vdW-DF2, all of them were too strong. RPBE's error is mostly that of NH₃ and two alkanes, which it binds too weakly or not at all. In rev-vdW-DF2, 7 differences between them of over 0.2 eV (0.61 on average) were 25% off, and 100% had the right sign. So rev-vdW-DF2 missed our pass mark (0.2 eV and 25%, with differences under 50% off and 85% right in sign). Trends between faces are barely tested. No measured case had a halogen, a precursor or a large ligand, or was on Mo or a compound. In all 26 whole reactions that were checked against tabulated enthalpies (of metal halides, carbonyls and RuO₄), all four methods put the way from the gaseous precursor to the film too far uphill, by a mean 1.6 to 1.9 eV a molecule (47% to 57% of the mean size). Their spread doesn't show this error, and how it's shared among the steps is unknown."], "members": [{"member": "Ni(111)", "note": "It has a ligand that touches its Ni only by another atom than the usual N, which is 2.48 Å away. It has a ring that lies on the slab, and holds its Ni by only one carbon, so it's well on the way to splitting.", "rev-vdW-DF2": 6.97, "r²SCAN+rVV10": 7.96, "optB88-vdW": 6.98, "RPBE": 9.63}, {"member": "NiAl(100)", "note": "It has a ring that lies on the slab, and holds its Ni by only one carbon, so it's well on the way to splitting. In DFT 1 of its 4 starts didn't stay whole, and the lowest of those became Ni(cyclo[CCHCHCHCH])* + N* + O*, so this minimum may be a high and short-lived one, whose energy is no guide to how strongly the face binds it.", "rev-vdW-DF2": 5.62, "r²SCAN+rVV10": 6.51, "optB88-vdW": 5.35, "RPBE": 7.61}, {"member": "NiAl(110)", "rev-vdW-DF2": 8.06, "r²SCAN+rVV10": 8.98, "optB88-vdW": 7.86, "RPBE": 10.09}, {"member": "NiSi(010)", "note": "It has a ring that lies on the slab, and holds its Ni by only one carbon, so it's well on the way to splitting.", "rev-vdW-DF2": 6.69, "r²SCAN+rVV10": 7.38, "optB88-vdW": 6.57, "RPBE": 8.93}, {"member": "NiSi(111)", "note": "In DFT 1 of its 5 starts didn't stay whole, and the lowest of those became Ni(cyclo[CCHCHCHCH])N* + O*, so this minimum may be a high and short-lived one, whose energy is no guide to how strongly the face binds it.", "rev-vdW-DF2": 6.94, "r²SCAN+rVV10": 7.63, "optB88-vdW": 6.8, "RPBE": 8.94}, {"member": "NiSi₂(111)", "rev-vdW-DF2": 7.67, "r²SCAN+rVV10": 8.59, "optB88-vdW": 7.44, "RPBE": 9.49}, {"member": "Ni₂Al₃(10-11)", "note": "In DFT 2 of its 5 starts didn't stay whole, and the lowest of those became Ni(cyclo[CCHCHCHCH])* + N* + O*, so this minimum may be a high and short-lived one, whose energy is no guide to how strongly the face binds it.", "rev-vdW-DF2": 6.29, "r²SCAN+rVV10": 7.21, "optB88-vdW": 6.01, "RPBE": 8.11}, {"member": "δ-Ni₂Si(100)", "note": "It has a ring that lies on the slab, and holds its Ni by only one carbon, so it's well on the way to splitting.", "rev-vdW-DF2": 7.36, "r²SCAN+rVV10": 8.36, "optB88-vdW": 7.38, "RPBE": 9.29}], "agreement": {"margin": 0.05, "all methods but RPBE": {"on_each_member's_sign": {"agree": 8, "disagree": 0}, "on_each_pair's_order": {"agree": 27, "disagree": 0, "too_close_to_tell": 1}}, "all methods": {"on_each_member's_sign": {"agree": 8, "disagree": 0}, "on_each_pair's_order": {"agree": 24, "disagree": 2, "too_close_to_tell": 2}}, "r²SCAN+rVV10 against rev-vdW-DF2": {"on_each_member's_sign": {"agree": 8, "disagree": 0}, "on_each_pair's_order": {"agree": 27, "disagree": 0, "too_close_to_tell": 1}, "mean_difference": 0.877, "mean_absolute_difference_as_percent_of_the_mean_size": 12.6, "mean_absolute_difference_in_changes_between_members_as_percent_of_their_mean_size": 14.5}, "optB88-vdW against rev-vdW-DF2": {"on_each_member's_sign": {"agree": 8, "disagree": 0}, "on_each_pair's_order": {"agree": 27, "disagree": 0, "too_close_to_tell": 1}, "mean_difference": -0.151, "mean_absolute_difference_as_percent_of_the_mean_size": 2.3, "mean_absolute_difference_in_changes_between_members_as_percent_of_their_mean_size": 15.0}, "RPBE against rev-vdW-DF2": {"on_each_member's_sign": {"agree": 8, "disagree": 0}, "on_each_pair's_order": {"agree": 24, "disagree": 2, "too_close_to_tell": 2}, "mean_difference": 2.06, "mean_absolute_difference_as_percent_of_the_mean_size": 29.7, "mean_absolute_difference_in_changes_between_members_as_percent_of_their_mean_size": 31.9}}}]}